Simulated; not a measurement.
{"material": "amorphous Sb₃₃Ge₁₇S₅₀", "nominal_atomic_percent": {"Ge": 17.0, "S": 50.0, "Sb": 33.0}, "how_its_cells_were_made": "A learned potential (a NEP) cooled 6 melts of about 100 atoms (starting temperature 1200 K) at 0.7 K/ps, under 0.3 GPa, and another, PET-MAD, annealed them. VASP, in r²SCAN+rVV10 without spin, then relaxed each glass's atoms and volume at 0 K. The melts were cooled under a load, which was chosen to bring six trial glasses near their measured densities. So fast a quench leaves more disorder than a real glass has, and the composition may really crystallise or unmix.", "cell": "Number 3 of 6. One cell's values scatter about the glass's.", "atoms_in_the_cell": {"Ge": 17, "S": 49, "Sb": 32}, "structure": {"method": "A learned potential's quench, last relaxed in r²SCAN+rVV10 by our DFT code.", "cubic_cell_side_angstrom": 13.972, "positions_angstrom": {"Ge": [[6.01, 12.81, 12.33], [4.1, 11.46, 9.69], [9.08, 3.45, 12.35], [4.86, 9.42, 3.5], [11.16, 5.71, 0.1], [3.59, 0.05, 0.69], [12.31, 2.34, 8.54], [12.46, 8.43, 6.41], [0.07, 2.3, 4.42], [2.65, 10.46, 13.33], [4.12, 0.43, 6.97], [4.43, 3.88, 7.46], [10.23, 9.61, 6.57], [0.08, 13.32, 13.66], [10.7, 9.2, 13.23], [1.31, 13.19, 10.45], [9.45, 8.62, 9.77]], "S": [[13.91, 0.04, 4.31], [9.9, 5.6, 12.23], [8.87, 2.83, 10.2], [5.51, 10.47, 8.31], [11.49, 11.23, 13.59], [11.13, 13.62, 2.35], [6.71, 4.96, 2.97], [10.34, 1.96, 13.32], [4.73, 13.39, 10.6], [13.1, 4.68, 13.67], [3.59, 2.61, 9.1], [4.8, 2.56, 5.64], [8.54, 8.29, 5.9], [6.51, 0.33, 7.79], [9.87, 5.14, 1.82], [12.19, 6.72, 4.95], [4.66, 12.0, 0.0], [7.5, 7.91, 10.58], [4.79, 0.91, 2.34], [11.25, 8.78, 11.11], [7.11, 3.76, 13.35], [0.93, 11.53, 12.2], [3.47, 1.54, 13.02], [13.44, 7.73, 8.35], [5.03, 8.18, 5.32], [4.5, 12.71, 5.38], [1.66, 13.31, 1.42], [1.65, 7.0, 4.09], [1.31, 2.87, 6.18], [6.93, 0.62, 13.14], [8.66, 8.89, 0.09], [7.53, 11.33, 11.63], [2.25, 11.91, 8.61], [12.49, 4.52, 7.75], [9.96, 6.83, 8.55], [10.29, 11.41, 5.24], [6.42, 4.37, 8.35], [11.9, 7.81, 0.54], [5.11, 8.09, 1.75], [9.54, 10.49, 8.54], [2.96, 10.59, 3.35], [3.77, 9.78, 11.25], [0.05, 9.85, 5.66], [7.76, 0.01, 4.58], [8.06, 2.18, 2.27], [6.75, 10.71, 3.44], [3.13, 5.6, 6.92], [12.34, 2.72, 10.73], [13.07, 13.08, 9.65]], "Sb": [[13.02, 13.33, 6.48], [10.7, 5.06, 6.0], [10.39, 0.84, 7.39], [4.46, 5.78, 11.53], [5.57, 3.29, 10.47], [7.61, 5.72, 0.84], [0.56, 7.1, 11.96], [1.95, 7.29, 0.52], [13.57, 2.42, 0.66], [3.84, 7.26, 8.63], [9.19, 0.36, 10.09], [11.43, 2.56, 4.9], [0.68, 1.25, 7.9], [9.74, 11.97, 1.26], [7.4, 1.91, 6.1], [1.64, 3.29, 2.44], [0.22, 5.8, 2.32], [6.72, 9.2, 12.5], [4.45, 5.91, 2.79], [3.5, 4.9, 0.16], [1.15, 1.61, 12.23], [8.25, 8.64, 3.51], [10.51, 2.04, 2.01], [0.92, 9.15, 3.31], [1.65, 8.78, 9.89], [3.63, 9.55, 6.82], [11.77, 0.37, 11.43], [1.85, 4.83, 10.93], [12.08, 6.13, 9.72], [10.77, 10.06, 3.22], [7.01, 0.07, 1.71], [6.76, 12.24, 6.06]]}}, "density": {"method": "The volume that VASP's r²SCAN+rVV10 gave after the learned potential's quench.", "known_error": "It was about 4% under the measured density in 32 chalcogenide glasses and films.", "g_per_cm3": 4.08}, "thermal_conductivity": {"method": "Calculated by the harmonic theory of Allen and Feldman, in r²SCAN+rVV10 without spin, by our plane-wave PAW DFT code. That relaxed the cell's atoms again at its volume, to 0.003 eV/Å, and found its force constants by perturbation theory, at 300 eV and Γ. They were interpolated to 4×4×4 wavevectors. The long-ranged forces of the Born charges are left out in this cell, where the filled and empty levels at that k-point, which may be a defect's, lie within 0.5 eV, and the levels there are smeared by 0.05 eV. A mode's diffusivity sums its couplings to the others by the heat flux, and we gave that sum's delta function a Gaussian's standard deviation of 0.5 meV, which is four spacings of the lower half of the modes. The modes have Bose–Einstein statistics, and the structure is frozen at every temperature. Anharmonicity, the long free paths of sound waves, any electrons' heat and a film's interfaces are left out.", "known_error": "It usually reads low, and it failed its check on changes. For about 35 chalcogenide glasses and films at room temperature, it gave a median of about 0.75 of the measured value, and 0.6 to 1.15 for eight in ten. Most bulk selenides read about 0.7, as did Ge₂Sb₂Te₅, the best-measured film, while one laboratory's films and two Te-rich glasses mostly read high. It followed the changes among bulk Ge–Ga–Se glasses, but among like tellurides it did worse than assuming none. Other temperatures are unchecked, and many such glasses soften or crystallise below 600 K.", "at_300_k_w_per_m_k": 0.159, "along_x_y_and_z_at_300_k_w_per_m_k": [0.146, 0.154, 0.176], "by_temperature_w_per_m_k": {"100 K": 0.137, "150 K": 0.149, "200 K": 0.154, "250 K": 0.157, "300 K": 0.159, "400 K": 0.16, "500 K": 0.161, "600 K": 0.162}}, "run_times": ["r²SCAN+rVV10 relaxation, perturbation theory and Allen–Feldman sums in our DFT code (98 atoms): 709 s on 16 vCPUs (AMD EPYC)."]}